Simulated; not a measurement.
{"formula": "CaB6", "space_group": "Pm-3m", "property": "relaxed structure and ground state", "method": {"name": "vdW-DF2", "program": "VASP 6.6.1", "in_general": "The crystal is relaxed with density functional theory in VASP, a plane-wave PAW code, using vdW-DF2, a nonlocal van der Waals functional, with spin. DFT starts from a learned potential's guess (PET-MAD or PET-OMat) where that lies near the starting structure, and from the starting structure too where the guess goes far. A few collinear magnetic orders are tried wherever a moment survives, and the relaxation keeps the starting symmetry unless such an order lowers it. All this is at 0 K, for perfectly ordered crystals, without zero-point energy, spin–orbit coupling or a Hubbard U. VASP gives the energies, forces and stresses, and our own optimiser moves the atoms and the cell, with the stress corrected for the finite cutoff."}, "structure": {"cell": {"a": 4.158}, "sites": [["Ca", "1a", 0, 0, 0], ["B", "6f", 0.2017, 0.5, 0.5]], "relaxed_in": "vdW-DF2", "starting_structure": "a measured one from the Crystallography Open Database", "before_relaxation": {"space_group": "Pm-3m", "cell": {"a": 4.15}, "sites": [["Ca", "1a", 0, 0, 0], ["B", "6f", 0.2, 0.5, 0.5]]}}, "values": {"volume_Å3_per_atom": 10.27, "density_g_per_cm3": 2.42, "formation_energy_eV_per_atom": -0.485, "band_gap_eV": 0.0, "magnetic_order": "none"}, "measured": ["Measured at an unlisted temperature: a = 4.150 Å (Zeitschrift für Physikalische Chemie, Abteilung B: Chemie der Elementarprozesse, Aufbau der Materie 19, 314, 1932; COD 1010302). Cells that old were often given in kX units, and so may be 0.2% too short. The relaxed volume is 0.6% larger. In the measured cell, the relaxed fractional coordinates put every atom within 0.01 Å of its measured place."], "notes_on_the_results": {"notes": ["Relaxed CaB₆: space group Pm-3m, 7 atoms in the primitive cell, 10.27 Å³ per atom, 2.42 g/cm³", "Neighbours: Ca has 24 B at 3.06 Å. B has 5 B (1 at 1.68 and 4 at 1.75 Å) and 4 Ca at 3.06 Å.", "Formation energy: −0.485 eV per atom, from fcc Ca (space group Fm-3m) and α-rhombohedral B (space group R-3m).", "Magnetism: no moments survive from a start with parallel spins.", "Band gap (vdW-DF2): none, or under 0.05 eV, as the valence and conduction bands touch or nearly do. The density of states at the Fermi level, averaged over about 0.1 eV, is under 0.02 per eV per atom."]}, "run_times": {"this_calculation": ["VASP, vdW-DF2 single point (7 atoms, 54 k-points, spin-polarised, light settings): 11 s on 16 vCPUs (Intel Xeon).", "The learned potential PET-OMat, finite-difference Hessian to precondition DFT's relaxation, 3 runs (7 atoms): 10 to 13 s each on 4 vCPUs (Intel Xeon), summing to 35 s.", "VASP, vdW-DF2 relaxation, 3 runs (7 atoms): from 30 s (7×7×7 k-mesh, 3 steps) to 47 s (686 k-points, 3 steps) on 16 vCPUs (AMD EPYC), summing to 1.9 min.", "VASP, vdW-DF2 single point with band energies (7 atoms, 686 k-points, bands at 306 k-points): 35 s on 16 vCPUs (Intel Xeon).", "Together these used 45 vCPU-minutes."]}}